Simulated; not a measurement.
{"formula": "CrGeS3", "space_group": "P2_1/m", "property": "magnetic ordering temperature, exchange couplings and magnons", "method": {"name": "r²SCAN linear response, with a classical Monte Carlo", "program": "The DFT code and UppASD 6.0.2", "known_error": "On insulators it came within a fifth of the measured ordering temperature for 10 of 16 in our first test, but within a quarter for only 3 of 11 in a second, where it gave 0.5 to 5 times the measured one."}, "notes": ["The spins are turned slightly, with all the electrons free to relax, and the energy is mapped on E = −Σ J e·e over pairs of unit vectors, so a positive J favours parallel spins.", "The magnons are from linear spin-wave theory without anisotropy.", "The response is on a k-mesh of 72 points, with 212 empty bands and a smearing of 0.05 eV.", "The Curie–Weiss temperature is much rougher than an ordering temperature, and can have the wrong sign where couplings compete.", "A coupling's neighbours are the number of such pairs that an atom of its first site has, on average.", "With the same couplings, quantum spins S would have mean-field and Curie–Weiss temperatures (S + 1)/S times as large as these classical ones.", "For Cr, Mn, Fe and Ni, r²SCAN's couplings are about 1.1 to 1.7 times too strong (judging by Alaei et al., arXiv:2504.15764). Classical spins order too low, which partly hides that in the temperature.", "An element's sites are numbered as they come in the structure.", "The remaining notes are on the crystal's structure and ground state.", "r²SCAN+rVV10 can choose the wrong magnetic order, or give one to a crystal that really has none."], "caution": "Some of these results are doubtful; see the notes after them.", "values": {"neel_temperature_K": 447, "mean_field_temperature_K": 674, "curie_weiss_temperature_K": 28, "model_keeps_the_order": true, "magnon_bandwidth_meV": 165, "fastest_magnon_speed_km_per_s": 56, "slowest_magnon_speed_km_per_s": 10, "mean_spins_with_what_they_induce_μB": {"Cr": 2.79}, "chief_couplings": [{"pair": "Cr–Cr", "distance_Å": 3.43, "neighbours": 2, "spins": "opposed", "J_meV": -17.7}, {"pair": "Cr–Cr", "distance_Å": 3.5, "neighbours": 2, "spins": "parallel", "J_meV": 22.1}, {"pair": "Cr–Cr", "distance_Å": 6.02, "neighbours": 2, "spins": "opposed", "J_meV": -5.9}, {"pair": "Cr–Cr", "distance_Å": 6.15, "neighbours": 2, "spins": "parallel", "J_meV": 9.0}, {"pair": "Cr–Cr", "distance_Å": 6.25, "neighbours": 2, "spins": "opposed", "J_meV": -4.8}, {"pair": "Cr–Cr", "distance_Å": 7.08, "neighbours": 4, "spins": "parallel", "J_meV": 7.2}, {"pair": "Cr–Cr", "distance_Å": 7.76, "neighbours": 2, "spins": "opposed", "J_meV": -11.6}, {"pair": "Cr–Cr", "distance_Å": 7.98, "neighbours": 2, "spins": "opposed", "J_meV": -2.1}, {"pair": "Cr–Cr", "distance_Å": 7.98, "neighbours": 2, "spins": "parallel", "J_meV": 0.2}]}, "structure": {"cell": {"a": 6.154, "b": 3.502, "c": 8.703, "beta": 91.22}, "sites": [["Cr", "2e", 0.0748, 0.25, 0.1621], ["Ge", "2e", 0.4291, 0.25, 0.7968], ["S", "2e", 0.081, 0.25, 0.6901], ["S", "2e", 0.3929, 0.25, 0.3286], ["S", "2e", 0.7599, 0.25, 0.99]], "relaxed_in": "r²SCAN+rVV10", "starting_structure": "a calculated one from the Alexandria database"}, "ground_state": {"method": "r²SCAN+rVV10", "program": "dft", "energy_above_hull_meV_per_atom": 46, "magnetic_order": "antiferromagnetic"}, "notes_on_the_results": {"notes": ["In this calculation it is an insulator, with a gap of 0.31 eV. That is judged on a k-mesh, between whose points so narrow a gap may close. The moment on S1 (0.12 μB) counts as induced, and not as a spin.", "All of one atom's couplings add up to: Cr +174 meV. In such a sum each counts as positive where it favours this order. The model fades them out between 7 and 14 Å, and each sum is of the faded ones, though the chief couplings are given whole. In the model, parallel spins lie 84 meV per spin above this order, with the structure held.", "In the model this order is stable against every small turn, so no spiral, canting or other order lies lower.", "In one direction its order has next to no stiffness, since its layers or chains are hardly coupled or since couplings cancel, and a lone layer or chain of such spins never quite orders. So the Monte Carlo's figure is only an estimate: the temperature at which the order spreads across the finite sample that was simulated, or across one of its layers. Whether and where the real crystal orders would depend on its anisotropy and on quantum fluctuations, which are left out.", "The remaining notes are on the crystal's structure and ground state.", "Another structure of this formula, one built by analogy with a form of CrGeTe₃, in space group R-3, lies 17 meV per atom below the crystal.", "Against the structure on which the magnetic orders were first compared, the lowest one's relaxation strains the crystal by up to 1.3% and shifts atoms by up to 0.08 Å.", "Calculated moments can open a gap as narrow as this crystal's in one that is really a metal, as r²SCAN's do in TaSe₂, though a real gap may also be wider."]}, "run_times": {"this_property": ["r²SCAN single point (20 atoms, 48 k-points, spin-polarised, light settings): 11 s on 16 vCPUs (AMD EPYC).", "r²SCAN single point with exchange couplings (20 atoms, 72 k-points, spin-polarised): 5.5 min on 16 vCPUs (AMD EPYC).", "UppASD, classical Heisenberg Monte Carlo temperature scan with the model's ground state and spin waves (4 spins and 244 couplings per cell, supercells of some thousands of spins): 72 s on 16 vCPUs (AMD EPYC).", "Together these used 1.8 vCPU-hours."]}}